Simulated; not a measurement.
{"formula": "VMoRu", "space_group": "P4/nmm", "property": "magnetic ground state among collinear orders", "method": {"name": "r²SCAN", "program": "dft", "known_error": "On metals of V to Ni other than oxides and halides in our tests, it told rightly whether a magnet has a net moment or is an antiferromagnet in 82 of 96, made strong magnets' net moments 14% too large on average, and gave moments to 13 of 22 that have no magnetic order. Its competing phases and elements may have used any of our builds. Put on one zero, their energies agreed within 0.13 meV per atom in nine of ten, but about one magnetic run in fifty ended in another state."}, "values": {"magnetic_order": "none", "kind_of_order_is_decided_in_this_method": true, "net_moment_μB_per_formula_unit": 0.0}, "structure": {"origin_choice": 2, "cell": {"a": 3.032, "c": 9.271}, "sites": [["V", "2c", 0.25, 0.25, 0.2424], ["Mo", "2c", 0.25, 0.25, 0.5828], ["Ru", "2c", 0.25, 0.25, 0.8994]], "relaxed_in": "r²SCAN", "starting_structure": "a calculated one from the Alexandria database"}, "ground_state": {"method": "r²SCAN", "program": "dft", "energy_above_hull_meV_per_atom": 85}, "notes_on_the_results": {"notes": ["No lower state came from starting with parallel or opposed spins."]}}